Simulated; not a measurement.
{"material": "amorphous LaAlO₃", "defect": "interstitial F", "method": "These results are calculated by density functional theory, in the hybrid HSE06 unless a key names another functional. The film is modelled by 6 periodic cells, with no surface, which were chosen from 8 for a low energy and a wide gap. First the learned potential PET-MAD-S 1.6 quenched them from the melt at about 60 K/ps, with springs to keep hot anions from pairing. r²SCAN then aged each by keeping whichever of over 100 local disturbances lowered it, and r²SCAN+rVV10 relaxed it to zero stress. Plain r²SCAN then relaxed its atoms once more. Each site is a random hollow of a cell. The film only relaxes about the defect, and isn't melted or annealed with it, so an impurity that was there during growth may be bonded otherwise. The search can move the defect by a bond or more, and to another place at each charge. Our plane-wave PAW DFT code relaxed each charge at fixed volume and spin, first in r²SCAN (500 eV) from distorted starts and from the neighbouring charges' structures, and then in HSE06 (450 eV) from the best of those, at the k-point (¼, ¼, ¼), with Γ too for the band edges. Spin–orbit coupling and zero-point motion are left out. Charged cells have Kumagai and Oba's correction, and vertical levels that of Gake et al., both in our own code, with the film's dielectric constants from perturbation theory in r²SCAN, at Γ in one to three of its cells.", "known_error": "In our tests, mostly on vacancies, H and main-group guests in oxides and nitrides, a site's thermodynamic level in HSE06 moved by 0.05 eV in VASP at the same structures (root mean square), by 0.2 in a cell four times as large, and by 0.2 with 60% more starts, which moved a mean of six sites by 0.1. Most hardly moved, and a few by 1 eV or more. Those starts moved HSE06's vertical levels by 0.4 eV, and formation energies in both HSE06 and r²SCAN by 0.2, apart from two sites in Si₃N₄. Where we compared them, HSE06's gaps of such cells lay from about 1.5 eV under measured ones (SiO₂ and AlN) to about 1 over (Nb₂O₅), so whether a level near an edge is in a real film's gap isn't settled.", "check_against_measurements": "In HSE06, eleven vertical levels in amorphous oxides were 0.9 eV from measured absorption, photoemission and detrapping energies (root mean square), which misses our bar of 0.6, though an absorption also has the attraction that these leave out. The error in a change was 1.2 eV, against 2.1 for predicting none. HSE06's thermodynamic levels in two silicate glasses failed against redox potentials in melts: under 80% of pairs were in order, and changes were worse than predicting none. A melt compensates each charge and these cells don't, and the errors follow the defect's charge, by about 1 eV for each unit.", "definitions": "A level is the Fermi level at which two relaxed charges are equal in energy, whatever barrier lies between them. A vertical level keeps the atoms of its first charge, and has no attraction between electron and hole. Each method's edges are its own highest filled and lowest empty levels of the same cell with nothing added. They can be tail states, and they and the film's own traps can lie on the miscoordinated atoms that a fast quench leaves. U is the level at which a charge gains an electron less that at which it loses one. It is given only at sites where every carrier is on or beside the defect, so its mean needn't be the difference of the mean levels. A carrier counts as spread if under about half of it lies in a sphere of 15 atoms' volume. So small a cell can't hold a shallow, hydrogen-like state. A state with no unpaired electron is spin-restricted. Each method has its own state of each charge, which is the lowest that it found, except that one with a spread carrier has to be 0.7 eV lower to count, and one with a carrier trapped elsewhere 0.5 eV. Charges that weren't tried can be lower, as the film itself can trap further carriers. A bond is any contact within 0.45 Å of the covalent radii's sum that no third atom bridges at over 80°. Formation energies have the Fermi level at the method's own valence edge, and exchange atoms with F₂ molecules. They leave out what the glass itself gained, where undoing the defect shows a gain. An atom's spin or share is that in its Voronoi cell.", "charges_tried": ["0", "−1"], "site": "1 of 6", "place_angstrom": [1.23, 5.96, 3.18], "the_host_cells_atoms_by_number_of_bonds_in_r2scan": {"Al": {"4": 18, "5": 3}, "La": {"6": 6, "7": 9, "8": 5, "9": 1}, "O": {"3": 19, "4": 42, "5": 2}}, "structure_before_relaxing_made_from_the_r2scan_host": {"lattice_angstrom": [[11.308, -0.097, 0.206], [-0.097, 11.416, 0.007], [0.204, 0.007, 11.607]], "positions_angstrom": {"Al1": [1.47, 2.74, 6.25], "Al2": [2.61, 8.55, 4.9], "Al3": [5.11, 5.37, 9.05], "Al4": [10.72, 0.56, 5.37], "Al5": [3.9, 3.0, 1.41], "Al6": [9.84, 9.94, 7.42], "Al7": [2.59, 4.5, 3.79], "Al8": [10.85, 7.65, 5.43], "Al9": [9.4, 4.23, 0.49], "Al10": [3.88, 0.74, 11.05], "Al11": [4.68, 2.21, 4.29], "Al12": [1.26, 10.45, 0.66], "Al13": [3.54, 9.13, 10.35], "Al14": [1.08, 6.88, 10.67], "Al15": [7.06, 7.38, 7.76], "Al16": [10.46, 9.15, 10.4], "Al17": [0.74, 9.8, 3.15], "Al18": [0.61, 4.41, 1.35], "Al19": [4.67, 7.02, 3.39], "Al20": [3.34, 0.16, 5.91], "Al21": [7.64, 9.97, 2.11], "La22": [6.93, 4.98, 2.39], "La23": [7.05, 3.17, 10.75], "La24": [7.0, 4.27, 6.32], "La25": [4.63, 10.68, 2.52], "La26": [1.61, 1.46, 2.86], "La27": [2.09, 5.69, 7.29], "La28": [3.55, 5.96, 0.56], "La29": [10.14, 7.19, 1.77], "La30": [7.06, 10.79, 10.01], "La31": [7.03, 7.64, 11.42], "La32": [4.37, 8.85, 7.37], "La33": [9.77, 5.81, 8.59], "La34": [1.37, 3.31, 9.9], "La35": [1.24, 11.2, 8.58], "La36": [10.24, 0.76, 11.65], "La37": [6.98, 11.3, 6.13], "La38": [7.73, 7.98, 4.71], "La39": [4.73, 2.14, 8.08], "La40": [10.33, 4.53, 4.85], "La41": [9.42, 1.89, 8.11], "La42": [8.16, 1.67, 3.16], "O43": [8.83, -0.09, 1.9], "O44": [5.46, 1.11, 10.31], "O45": [1.05, 4.07, 3.05], "O46": [3.28, 5.95, 3.18], "O47": [8.37, 1.33, 10.23], "O48": [6.22, 4.05, 8.69], "O49": [2.42, 3.74, 0.78], "O50": [3.03, 7.37, 6.08], "O51": [0.83, 0.72, 0.96], "O52": [9.27, 3.98, 6.99], "O53": [4.03, 8.61, 3.82], "O54": [9.3, 4.18, 10.26], "O55": [8.14, 8.28, 2.21], "O56": [8.94, 9.78, 10.97], "O57": [5.25, 9.03, 9.96], "O58": [11.01, 3.25, 0.4], "O59": [10.76, 9.21, 8.68], "O60": [0.01, 11.2, 3.86], "O61": [0.2, 9.25, 1.59], "O62": [5.29, 3.91, 0.98], "O63": [2.28, 4.11, 5.46], "O64": [8.03, 6.43, 6.65], "O65": [5.95, 1.5, 3.35], "O66": [5.06, 2.96, 5.77], "O67": [0.86, 5.82, 9.3], "O68": [6.89, 10.2, 3.76], "O69": [5.47, 5.98, 10.64], "O70": [3.55, 4.52, 8.88], "O71": [0.3, 2.2, 5.05], "O72": [9.04, 0.99, 5.26], "O73": [10.21, 4.85, 2.09], "O74": [9.87, 6.86, 4.19], "O75": [2.8, 9.53, 8.83], "O76": [7.05, 1.78, 7.45], "O77": [2.47, 1.4, 6.81], "O78": [3.68, 3.2, 3.19], "O79": [5.31, 6.98, 1.72], "O80": [2.21, 10.49, 2.44], "O81": [11.23, 1.38, 9.61], "O82": [0.78, 3.56, 7.61], "O83": [0.45, 10.33, 10.75], "O84": [5.43, 6.63, 7.86], "O85": [3.59, 0.8, 4.32], "O86": [8.13, 3.95, 4.2], "O87": [8.21, 5.77, 0.66], "O88": [6.28, 10.05, 0.96], "O89": [6.06, 6.34, 4.24], "O90": [0.99, 5.96, 0.57], "O91": [4.71, 11.34, 6.86], "O92": [3.79, 1.29, 1.13], "O93": [8.23, 3.04, 1.16], "O94": [2.86, 1.42, 9.79], "O95": [11.26, 6.31, 6.47], "O96": [3.17, 10.48, 11.45], "O97": [10.81, 7.54, 10.97], "O98": [0.94, 8.45, 4.29], "O99": [9.76, 8.92, 5.99], "O100": [7.98, 7.35, 9.24], "O101": [2.65, 7.69, 10.85], "O102": [6.69, 8.86, 6.8], "O103": [10.95, -0.05, 6.99], "O104": [2.56, 10.01, 5.87], "O105": [8.41, 10.8, 7.94], "F106": [1.23, 5.96, 3.18]}}, "gap_in_hse06_ev": 5.22, "gap_in_r2scan_ev": 4.06, "levels": [{"charges": "0/−1", "above_valence_edge_in_hse06_ev": 1.08, "below_conduction_edge_in_hse06_ev": 4.14, "above_valence_edge_in_r2scan_ev": 0.36, "notes_on_hse06": ["Here a carrier lies mainly on the film's atoms beyond the defect's first neighbours at charge 0, in a trap that the film has anyway or that the defect made."]}], "states_in_hse06": [{"charge": "0", "unpaired_electrons": 1, "carriers": "some trapped elsewhere in the film", "lowest_of_the_charges_tried_at_fermi_levels": "below 1.08 eV", "formation_energy_in_hse06_ev": -1.85, "formation_energy_in_r2scan_ev": -2.08, "bonds_of_the_added_F": "Al at 1.82, La at 2.50 Å", "atoms_with_most_spin": [{"atom": "O54", "spin": 0.67, "from_the_added_atom_angstrom": 6.5, "bonds": "Al at 1.84, La at 2.53, La at 2.61 Å"}, {"atom": "O87", "spin": 0.33, "from_the_added_atom_angstrom": 5.6, "bonds": "Al at 1.92, La at 2.47, La at 2.55, La at 2.73 Å"}], "other_minima": [{"uncorrected_energy_over_this_in_hse06_ev": 0.14, "unpaired_electrons": 1}], "unpaired_electrons_tried_in_either_method": [1], "starts": {"HSE06": 3, "r²SCAN": 14}, "largest_force_ev_per_angstrom": 0.011, "relaxed_positions_of_atoms_that_moved_over_0.15_angstrom": {"Al7": [2.41, 4.62, 3.7], "Al9": [9.38, 4.23, 0.69], "Al11": [4.7, 2.38, 4.29], "Al19": [4.65, 7.04, 3.15], "Al20": [3.53, 0.15, 5.84], "La22": [6.79, 4.68, 2.55], "La24": [7.14, 4.11, 6.37], "La25": [4.54, 10.46, 2.39], "La33": [9.77, 5.97, 8.48], "La40": [10.51, 4.6, 4.69], "O45": [1.0, 3.78, 2.91], "O46": [3.56, 5.7, 2.9], "O52": [9.27, 3.98, 7.3], "O53": [3.91, 8.51, 3.74], "O54": [9.1, 4.53, 10.55], "O65": [6.13, 2.42, 3.34], "O68": [6.82, 10.41, 3.65], "O77": [2.55, 1.35, 6.66], "O78": [3.51, 3.14, 3.2], "O79": [5.1, 7.35, 1.47], "O82": [0.95, 3.49, 7.62], "O85": [4.01, 0.73, 4.26], "O86": [8.34, 3.96, 4.25], "O89": [6.1, 6.44, 3.96], "O98": [0.89, 8.58, 4.39], "O104": [2.72, 10.03, 5.8], "F106": [1.26, 6.01, 3.97]}}, {"charge": "−1", "unpaired_electrons": 0, "lowest_of_the_charges_tried_at_fermi_levels": "above 1.08 eV", "formation_energy_in_hse06_ev": -0.78, "formation_energy_in_r2scan_ev": -1.72, "correction_included_in_hse06_ev": 0.06, "bonds_of_the_added_F": "Al at 1.82, La at 2.52 Å", "unpaired_electrons_tried_in_either_method": [0], "starts": {"HSE06": 1, "r²SCAN": 10}, "largest_force_ev_per_angstrom": 0.019, "relaxed_positions_of_atoms_that_moved_over_0.15_angstrom": {"Al7": [2.4, 4.6, 3.72], "Al11": [4.7, 2.4, 4.29], "Al19": [4.7, 6.97, 3.21], "Al20": [3.54, 0.16, 5.87], "La22": [6.84, 4.76, 2.47], "La24": [7.12, 4.11, 6.28], "La25": [4.55, 10.51, 2.45], "La36": [10.27, 0.94, 11.67], "La40": [10.48, 4.58, 4.78], "O45": [1.0, 3.78, 2.91], "O46": [3.53, 5.7, 2.93], "O53": [3.94, 8.48, 3.7], "O55": [8.19, 8.42, 2.32], "O56": [8.87, 9.63, 11.0], "O65": [6.14, 2.43, 3.35], "O68": [6.8, 10.48, 3.66], "O78": [3.52, 3.14, 3.19], "O79": [5.28, 7.12, 1.55], "O85": [4.0, 0.76, 4.29], "O86": [8.35, 3.97, 4.19], "O89": [6.11, 6.38, 4.08], "O98": [0.91, 8.57, 4.42], "O104": [2.79, 10.01, 5.76], "F106": [1.26, 5.98, 4.05]}}]}